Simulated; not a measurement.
{"film": "amorphous Ga₂O₃", "defect": "one H in an oxygen vacancy", "series": "Single H atoms in oxygen vacancies in amorphous Ga₂O₃, from site to site", "method": "Plane-wave PAW DFT in our DFT code, at the one k-point (¼, ¼, ¼) and at the film's own fixed lattice. r²SCAN found the structures, with the middle of a smooth cutoff at 330 eV in the searches and then at 540 eV. HSE06, DD-PBE0 and HISS are single points at those structures, at 510 eV. DD-PBE0 has 1/ε∞ = 0.307 of exact exchange, by the film's calculated ε∞, and HISS is a double range-separated hybrid. An even number of electrons was relaxed without spin, and then tested for a lower magnetic state in r²SCAN, but in the hybrids only at saddles with a narrow gap. \"HSE06, relaxed\" is no single point, but has each structure converged again in HSE06. At each charge DFT relaxed starting structures about the site, and for a full shell that stayed there a learned potential proposed more. The lowest form at the site was taken, which needn't be the lowest in the cell. Where hops were searched, it then settled, step by step, into any lower minimum that it reaches with its electrons kept, either over less than 0.2 eV or, if that minimum is no hop away, by a way no higher than its lowest hop. Values are for the settled form unless they say otherwise. Only forms with the H on metal were searched, and a hydroxyl beside trapped electrons may lie lower. Further electrons count as the defect's if a metal within 4.2 Å of the H has a good share of them, so their trap may be a new bond beside it. Some starts at −1 moved metals or an O by 1 to 3 Å to make room for one, and how fast such a form arises is unknown. The learned potential followed up only the first round of those starts, and only where that gave a new or lower form. A formation energy has the Fermi level at the conduction edge, counts O from ½O₂ and H from ½H₂ at rest, and has Kumagai and Oba's correction for a charge's images. A level (q/q′) is the Fermi level at which those charges tie. Levels are counted from the same method's conduction edge in the perfect cell, with its atoms at rest, so a negative one is in the gap and a positive one in the band. That edge is at Γ, from a 2×2×2 mesh. Electrons that spread over more than a quarter of the atoms are the band's, and give no value. Atoms' shares and charges, lengths and harmonic wavenumbers are r²SCAN's. A free energy adds the ideal gas and three modes for each atom that comes or goes, and no other change in the film's vibrations or edges. To see whether the glass itself had relaxed, each full shell's form was undone, with any missing O put back in the best of up to 25 holes. A form one hop away wasn't, and may include such a gain. It's the end of one of the lowest few hops, and others may end lower. In, Ga and Zn count as bonded to O within 2.65, 2.35 and 2.5 Å, and to H within 2.45, 2.2 and 2.25. A bond to O is broken or made if it passes that by 0.15 Å on both sides. Coordinates are in Å from the O, the vacant site, the H or the middle of two H.", "film's_making": "The film is modelled by 8 cubic, periodic and stoichiometric cells of 180 atoms, with no surface and no hydrogen of their own. A learned potential cooled each from a melt, at 10 K/ps from 1,900 to 700 K, at no pressure. r²SCAN relaxed the cells to zero pressure, though a cube keeps a shear stress of about 1 GPa, and aged them: it put a vacancy (neutral, and +2) or a proton at each O, or a hydride beside each metal atom, relaxed, undid that and relaxed again, and kept any form that was over 0.04 eV lower with no O–O or metal–metal bond. A wider search can still find lower ones. A sputtered or ALD film isn't made so, and its structure may differ.", "known_errors": "At 34 sites r²SCAN's search was repeated with twice the effort and another seed. Of their 60 forms, 49 kept their energy within 0.05 eV. Seven came out lower, by up to 0.4 eV (about 30% of r²SCAN's gap), and four higher, by up to 0.75. Forms in five compositions were relaxed again in cells eight times as large, in r²SCAN at the lower cutoff and with no new search. Some bare vacancies then gave their electrons to the band, and fell by 0.4 to 1.5 eV (30% of r²SCAN's gap or more), so the small cell can hold forms that a film wouldn't. They were all three neutral ones whose filled level lay within 0.3 eV of the conduction edge, three of 13 from there to 0.7, and seven of nine at +1 within 0.6, but none of 13 deeper forms. With electrons kept at the defect, 39 levels moved by 0.05 eV (root mean square; 4% of that gap), and 81 formation energies by 0.06, but 20 others, in which more than five atoms move over 0.5 Å, by 0.18 (15%). At the same structures, 16 r²SCAN levels differed in VASP by 0.04 eV, and 40 formation energies by 0.07 (root mean squares; 3 and 5% of the gap). From each method's conduction edge, 29 levels lay on average 0.57 eV higher in r²SCAN than in the RPA with G₀W₀'s edge, and 0.40 higher in HSE06 (19 and 14% of G₀W₀'s gap). DD-PBE0's and HISS's differed from the RPA's by 2 and 5% of it (root mean squares), though their gaps are 17% wider. Those tests were made before starts that rearrange the film were added at −1. With about twice the starts, that form's energy then stayed within 0.05 eV at 11 of 16 sites, fell at two, by up to 0.7 eV (about half of r²SCAN's gap), and rose at three, by up to 0.5. In cells eight times as large, 20 forms with two electrons trapped beside one H were relaxed again too. Five of the nine whose filled level lay over r²SCAN's conduction edge or within 0.3 eV of it gave them to the band, but none of 11 deeper ones. With their electrons kept, their levels moved by 0.05 eV (root mean square; 3% of r²SCAN's gap). ", "lab_check": "We found no measured thermodynamic level or formation energy of this defect in an amorphous film, so those and their trends with composition are unchecked. In crystalline ZnO, r²SCAN makes H on an O site a shallow donor, as is observed. Five of hydrogen's harmonic wavenumbers in crystalline ZnO and In₂O₃ were 5.3% from measured ones in r²SCAN (root mean square, with the stretches' anharmonicity taken out), which just misses our bar of 5%. This defect's two were 8% low and 5% high. HSE06's gap of amorphous InGaZnO₄ is 21% under measured ones, and DD-PBE0's and HISS's are 8 to 9% over.", "cell": {"atoms": "Ga72 O108", "side_Å": 12.95, "film's_density_g/cm³": 5.26}, "site": "cell 1, site 178 (Ga3), an O that was chosen at random, apart from its cell's others", "that_O_in_the_perfect_film": {"its_metals_(and_how_many_O_each_has)": "Ga at 1.85 Å (5 O), Ga at 1.85 Å (4 O), Ga at 1.92 Å (5 O)", "Bader_charge_e": -1.32, "electron's_potential_energy_over_the_mean_at_O_eV": 0.07, "atoms_within_3.5_Å_xyz": "O 0.00 0.00 0.00; Ga 0.97 -1.44 -0.62; Ga -1.40 0.92 -0.80; Ga 0.96 0.37 1.63; O 2.08 -1.08 1.01; O 0.52 -0.89 -2.50; O -0.57 2.54 -0.91; O 1.33 2.15 1.13; O -0.73 0.93 2.58; O -0.12 -2.88 -0.10; O -2.74 1.05 0.46; Ga 1.32 2.57 -0.78; O -2.34 -0.07 -2.07; O 2.50 1.26 -1.70"}, "cell's_gap_eV": {"r²SCAN": 2.5, "HSE06": 3.66, "DD-PBE0": 4.97, "HISS": 4.72, "HSE06, relaxed": 3.69}, "calculated_static_permittivity_in_the_correction": 11.1, "charges": [{"charge": "+1", "starting_structures": "26", "hydrogen_is": "H on metal", "hydrogen": [{"nearest_O_Å": 2.419, "its_metals": "Ga at 1.65 Å (4 O), Ga at 1.93 Å (4 O)", "Bader_charge_e": -0.46}], "from_the_chosen_site_Å": 0.2, "film's_change": {"furthest_move": "Ga by 1.20 Å", "move_over_0.5_Å": "1 Ga", "bonds_broken": "1 Ga–O", "bonds_made": "3 Ga–O"}, "atoms_within_3.5_Å_xyz": "H 0.00 0.00 0.00; Ga 0.73 -1.35 -0.59; Ga 0.86 0.35 1.69; O 1.91 -1.06 1.05; O 0.27 -0.86 -2.48; O 1.12 2.13 1.13; O -0.88 0.84 2.50; O -0.32 -2.81 -0.05; Ga 1.09 2.56 -0.75; O -0.77 2.66 -0.86; O 2.25 1.32 -1.72; O -2.98 1.09 0.33; Ga -2.33 1.78 -1.28; O -2.67 0.23 -2.19", "H's_wavenumbers_cm⁻¹": [1597, 1049, 647], "formation_energy_eV": {"r²SCAN": 4.01, "HSE06": 4.15, "DD-PBE0": 4.78, "HISS": 4.93, "HSE06, relaxed": 4.17}, "of_which_the_images'_correction_in_r²SCAN_eV": 0.11, "a_lower_form_one_hop_away": {"hop": "H moves among the metals", "barrier_in_r²SCAN_eV": 1.23, "formation_energy_eV": {"r²SCAN": 3.88, "HSE06": 3.94, "DD-PBE0": 4.47, "HISS": 4.44, "HSE06, relaxed": 3.96}}, "to_add_for_a_free_energy_eV": {"note": "Those two gases can't be in equilibrium together. In H₂, water sets a far lower potential for O, which wasn't calculated."}}, {"charge": "0", "starting_structures": "11, of which 6 gave electrons to the conduction band", "hydrogen_is": "H on metal", "hydrogen": [{"nearest_O_Å": 2.377, "its_metals": "Ga at 1.75 Å (4 O), Ga at 1.78 Å (4 O)", "Bader_charge_e": -0.48}], "trapped_electrons": {"of_the_highest_filled_level": "Ga with 3 O has 36% (and gains 0.51 e)"}, "from_the_chosen_site_Å": 0.28, "film's_change": {"furthest_move": "Ga by 1.25 Å", "move_over_0.5_Å": "2 Ga and 1 O", "bonds_broken": "2 Ga–O", "bonds_made": "2 Ga–O"}, "trapped_electrons'_Kohn–Sham_level_eV": {"r²SCAN": -0.37, "HSE06": -0.91, "DD-PBE0": -2.02, "HISS": -1.51, "HSE06, relaxed": -0.98}, "formation_energy_eV": {"r²SCAN": 5.41, "HSE06": 5.4, "DD-PBE0": 5.57, "HISS": 6.02, "HSE06, relaxed": 5.39}}, {"charge": "−1", "starting_structures": "45, of which 15 gave electrons to the conduction band, 3 trapped their charge elsewhere in the film and 5 went to another place or bonding", "hydrogen_is": "H on metal", "hydrogen": [{"nearest_O_Å": 2.553, "its_metals": "Ga at 1.56 Å (3 O), Ga at 2.04 Å (3 O)", "Bader_charge_e": -0.41}], "trapped_electrons": {"of_the_highest_filled_level": "Ga with 3 O has 17% (and gains 0.57 e), Ga with 3 O has 16% (and gains 0.75 e)", "closest_of_those_metals": "Ga–Ga at 2.44 Å, against 3.35 in the perfect film"}, "from_the_chosen_site_Å": 1.55, "film's_change": {"furthest_move": "Ga by 1.59 Å", "move_over_0.5_Å": "4 Ga and 3 O", "bonds_broken": "4 Ga–O", "bonds_made": "3 Ga–O"}, "atoms_within_3.5_Å_xyz": "H 0.00 0.00 0.00; Ga 1.05 1.03 0.50; Ga -0.24 -0.35 -2.00; O 2.55 0.04 -0.02; O -1.13 1.87 1.32; O -0.71 -2.07 -1.49; O 1.30 1.07 2.35; O 1.42 -1.31 -2.25; O 1.07 2.86 -0.08; Ga -1.70 1.62 -2.02", "H's_wavenumbers_cm⁻¹": [1927, 769, 653], "trapped_electrons'_Kohn–Sham_level_eV": {"r²SCAN": -1.33, "HSE06": -2.1, "DD-PBE0": -3.25, "HISS": -2.79, "HSE06, relaxed": -2.12}, "formation_energy_eV": {"r²SCAN": 5.31, "HSE06": 4.88, "DD-PBE0": 4.39, "HISS": 4.73, "HSE06, relaxed": 4.85}, "of_which_the_images'_correction_in_r²SCAN_eV": 0.12, "to_add_for_a_free_energy_eV": {"note": "Those two gases can't be in equilibrium together. In H₂, water sets a far lower potential for O, which wasn't calculated."}}], "level_(+1/−1)_from_the_conduction_edge_eV": {"r²SCAN": 0.65, "HSE06": 0.36, "DD-PBE0": -0.19, "HISS": -0.1, "HSE06, relaxed": 0.34}, "that_level_with_the_lower_forms_one_hop_away_eV": {"r²SCAN": 0.72, "HSE06": 0.47, "DD-PBE0": -0.04, "HISS": 0.15, "HSE06, relaxed": 0.44}, "stable_charge_at_the_conduction_edge,_before_any_hop": {"r²SCAN": "+1", "HSE06": "+1", "DD-PBE0": "−1", "HISS": "−1", "HSE06, relaxed": "+1"}, "those_methods_agree_on_it": false, "formation_energy_of_this_site's_vacancy_with_no_H,_before_any_settling_elsewhere,_by_charge_eV": {"+2": {"r²SCAN": 5.15, "HSE06": 5.39, "DD-PBE0": 6.48, "HISS": 6.35, "HSE06, relaxed": 5.43}, "0": {"r²SCAN": 4.44, "HSE06": 4.21, "DD-PBE0": 4.32, "HISS": 4.57, "HSE06, relaxed": 4.21}}, "energy_of_filling_it_from_H₂,_for_each_H,_with_electrons_at_the_conduction_edge_eV": {"from charge 0 to +1": {"r²SCAN": -0.43, "HSE06": -0.06, "DD-PBE0": 0.46, "HISS": 0.36, "HSE06, relaxed": -0.04}, "from charge +2 to +1": {"r²SCAN": -1.14, "HSE06": -1.25, "DD-PBE0": -1.71, "HISS": -1.43, "HSE06, relaxed": -1.26}}, "notes": ["At charge 0, in r²SCAN, the highest filled level lies over the conduction edge or within 0.6 eV of it, so in a larger cell the band may take its electrons.", "At charge −1, a start whose charge was trapped further off, and so doesn't count as this defect's, lay 1.0 eV lower in the search.", "At charge −1, a start in which the vacancy or its H went to another place or bonding lay 0.4 eV lower in the search.", "At charge −1, the film doesn't go back once the defect is undone, but in r²SCAN stays 0.91 eV over where it began.", "In HISS, the other charge is the stable one after that hop."], "note_on_the_runs": "A run of rough relaxations has up to four, with the time of all and the steps of the longest.", "run_times": ["rough r²SCAN relaxations of a search, in our DFT code, 27 runs (180 atoms): 57 to 800 s each on 8 vCPUs (AMD EPYC).", "relaxations with a learned potential, and not DFT (180 atoms): 8 s on one shared H100.", "rough r²SCAN relaxations of a search, in our DFT code, 19 runs (180 atoms): 165 to 1,647 s each on 4 vCPUs (AMD EPYC, Intel Xeon).", "r²SCAN relaxation and single point, in our DFT code, 4 runs (180 atoms): 258 to 763 s each on 8 vCPUs (AMD EPYC).", "single points in HSE06, DD-PBE0, HISS, with the search for lower states, in our DFT code, 3 runs (180 atoms): 39 to 45 s each on one H200.", "HSE06 relaxation and single point, in our DFT code, 3 runs (180 atoms): 21 to 29 s each on one H200.", "r²SCAN force constants by finite differences, in our DFT code, 2 runs (180 atoms): 276 to 286 s each on 8 vCPUs (AMD EPYC).", "single points in HSE06, DD-PBE0, HISS, with the search for lower states, in our DFT code (180 atoms): 141 s on one H100.", "HSE06 relaxation and single point, in our DFT code (180 atoms): 66 s on one H100.", "the molecule O₂ in each method, in our DFT code (2 atoms): 46 s on one H200.", "the molecule H₂ in each method, in our DFT code (2 atoms): 47 s on one H200.", "r²SCAN force constants by finite differences, in our DFT code (180 atoms): 12 s on one H200.", "rough r²SCAN relaxations of a search, in our DFT code (180 atoms): 8 s on one H200.", "r²SCAN relaxation and single point, in our DFT code (180 atoms): 22 s on one H200.", "single points in r²SCAN, HSE06, DD-PBE0, HISS, with the search for lower states, in our DFT code (180 atoms): 126 s on one H200.", "single points in HSE06, with the search for lower states, in our DFT code (180 atoms): 99 s on one H200."]}